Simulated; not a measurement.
{"formula": "Sr", "space_group": "Fm-3m", "property": "relaxed structure and ground state", "method": {"name": "BEEF-vdW", "program": "VASP 6.6.1", "in_general": "The crystal is relaxed with density functional theory in VASP, a plane-wave PAW code, using BEEF-vdW, a nonlocal van der Waals functional that was trained on molecules, solids and surfaces, with spin. DFT starts from a learned potential's guess (PET-MAD or PET-OMat) where that lies near the starting structure, and from the starting structure too where the guess goes far. A few collinear magnetic orders are tried wherever a moment survives, and the relaxation keeps the starting symmetry unless such an order lowers it. All this is at 0 K, for perfectly ordered crystals, without zero-point energy, spin–orbit coupling or a Hubbard U. VASP gives the energies, forces and stresses, and our own optimiser moves the atoms and the cell, with the stress corrected for the finite cutoff."}, "structure": {"cell": {"a": 6.059}, "sites": [["Sr", "4a", 0, 0, 0]], "relaxed_in": "BEEF-vdW", "starting_structure": "a measured one from the Crystallography Open Database", "before_relaxation": {"space_group": "Fm-3m", "cell": {"a": 6.085}, "sites": [["Sr", "4a", 0, 0, 0]]}}, "values": {"volume_Å3_per_atom": 55.62, "density_g_per_cm3": 2.62, "formation_energy_eV_per_atom": 0.0, "band_gap_eV": 0.0, "magnetic_order": "none"}, "measured": ["Measured at an unlisted temperature: a = 6.085 Å (Wyckoff, Crystal Structures, volume 1, 1963; COD 9008484). The relaxed volume is 1.3% smaller."], "notes_on_the_results": {"notes": ["Relaxed Sr: space group Fm-3m, 1 atom in the primitive cell, 55.62 Å³ per atom, 2.62 g/cm³", "Neighbours: Sr has 12 Sr at 4.28 Å [cuboctahedron].", "Formation energy: 0.000 eV per atom, from fcc Sr (space group Fm-3m).", "Magnetism: no moments survive from a start with parallel spins.", "Band gap (BEEF-vdW): none, so it is a metal. The density of states at the Fermi level, averaged over about 0.1 eV, is 1.41 per eV per atom."]}, "run_times": {"this_calculation": ["VASP, BEEF-vdW single point (1 atom, 5×5×5 k-mesh, spin-polarised, light settings): 14 s on 16 vCPUs (Intel Xeon).", "The learned potential PET-OMat, finite-difference Hessian to precondition DFT's relaxation, 3 runs (1 atom): 7 to 9 s each on 4 vCPUs (Intel Xeon), summing to 24 s.", "VASP, BEEF-vdW relaxation, 3 runs (1 atom, 3 steps): from 39 s (2,000 k-points) to 51 s (1,024 k-points) on 16 vCPUs, summing to 2.2 min.", "VASP, BEEF-vdW single point with band energies (1 atom, 9×9×9 k-mesh, bands at 74 k-points): 22 s on 16 vCPUs (AMD EPYC).", "Together these used 46 vCPU-minutes."]}}